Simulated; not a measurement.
{"formula": "Na2PdS2", "space_group": "Cmc2_1", "property": "effective masses", "method": {"name": "r²SCAN without spin–orbit coupling or phonons, as the bare bands' conductivity masses, averaged over each edge's carriers at 300 K", "program": "The DFT code and BoltzTraP2 26.3.1"}, "notes": ["A carrier's mass is the harmonic mean over directions.", "The distance to the next band is the least at one k-point, among the states within 0.1 eV of the edge.", "Coordinates of k are in the reciprocal axes of the conventional cell.", "The remaining notes are on the crystal's structure and ground state.", "The gap in r²SCAN is typically 20 to 30% too narrow, by our tests."], "caution": "Some of these results are doubtful; see the notes after them.", "values": {"electron_mass_mₑ": 0.72, "electron_masses_by_direction_mₑ": {"along a": 0.3, "along c": 1.6, "along b": 6.6}, "electron_density_of_states_mass_mₑ": 2.4, "effective_density_of_conduction_states_at_300_K_per_cm3": 9.5e+19, "conduction_bottom_at": "near k = (0.25, 0.09, 0)", "distance_to_the_next_conduction_band_eV": 0.17, "hole_mass_mₑ": 2.2, "hole_masses_by_direction_mₑ": {"along a": 1.3, "along c": 3.1, "along b": 3.5}, "hole_density_of_states_mass_mₑ": 2.7, "effective_density_of_valence_states_at_300_K_per_cm3": 1.1e+20, "valence_top_at": "zone-boundary point k = (0, 1, 0)", "distance_to_the_next_valence_band_eV": 0.01}, "structure": {"cell": {"a": 3.552, "b": 10.323, "c": 10.87}, "sites": [["Na", "4a", 0, 0.068, 0], ["Na", "4a", 0, 0.3268, 0.2103], ["Pd", "4a", 0, 0.366, 0.8742], ["S", "4a", 0, 0.046, 0.2574], ["S", "4a", 0, 0.2202, 0.4932]], "relaxed_in": "r²SCAN", "starting_structure": "a calculated one from the Materials Project"}, "ground_state": {"method": "r²SCAN", "program": "dft", "energy_above_hull_meV_per_atom": 0, "magnetic_order": "none"}, "notes_on_the_results": {"notes": ["The gap of these bands, 1.19 eV, is well under HSE06's with spin–orbit coupling, 2.03, so a light band's mass is probably too light.", "The remaining notes are on the crystal's structure and ground state.", "An estimate puts this formula's other structure higher. It rests on a stored DFT result in the DFT code's r²SCAN+rVV10, shifted by a fit to the scale of the DFT code's r²SCAN. Only the shift depends on a structure that a learned potential relaxed."], "on_the_method": {"known_error": "These bands' gap is far from HSE06's, which our tests don't cover, and a light band's mass can then be off by a factor of two or more."}}, "run_times": {"this_property": ["r²SCAN single point with band energies, 2 runs (10 atoms, 81 k-points): 10 s (bands at 1 k-point) and 18 s (bands at 66 k-points) on 4 vCPUs (AMD EPYC).", "r²SCAN single point with band energies, 5 runs (10 atoms, 81 k-points): from 10 s (bands at 259 k-points) to 19 s (bands at 277 k-points) on 16 vCPUs (AMD EPYC), summing to 65 s.", "BoltzTraP2, band interpolation and Boltzmann transport (10 atoms, 4 bands, 823 irreducible k-points): 32 s on 4 vCPUs (Intel Xeon).", "Together these used 21 vCPU-minutes."]}}